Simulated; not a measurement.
{"formula": "MgTi6S12", "space_group": "C2/m", "property": "electric field gradients and quadrupole couplings", "method": {"name": "r²SCAN", "program": "dft", "known_error": "In our tests on 74 crystals, 83 quadrupole couplings of various elements lay typically 10% from the measured ones, and within 25% four times in five, though small ones can be far off."}, "notes": ["The gradients are for atoms at rest. Vzz is the tensor's principal value of largest size. A coupling is the size of eQVzz/h, for the isotope's tabulated quadrupole moment Q (Stone, IAEA, INDC(NDS)-0833, 2021). A site's number counts its element's sites in the structure's order."], "caution": "Some of these results are doubtful; see the notes after them.", "structure": {"cell": {"a": 13.543, "b": 10.262, "c": 5.936, "beta": 115.66}, "sites": [["Mg", "2a", 0, 0, 0], ["Ti", "4i", 0.2623, 0, 0.2565], ["Ti", "8j", 0.2476, 0.3336, 0.2562], ["S", "4i", 0.1351, 0, 0.4646], ["S", "4i", 0.3687, 0, 0.0264], ["S", "8j", 0.1309, 0.3307, 0.4663], ["S", "8j", 0.1359, 0.1651, 0.9693]], "relaxed_in": "r²SCAN", "starting_structure": "a guess, made by putting other elements into another crystal's structure, and relaxing or resizing it with learned potentials"}, "values": {"sites": {"Mg": {"Vzz_1e21_V_per_m2": -0.64, "asymmetry": 0.0, "isotope": "25Mg", "quadrupole_coupling_size_MHz": 3.08, "highest_NQR_line_MHz": 0.923}, "Ti1": {"Vzz_1e21_V_per_m2": -1.88, "asymmetry": 0.04, "Vzz_axis": "at 59° to its shortest bond (to S)", "isotope": "49Ti", "quadrupole_coupling_size_MHz": 11.2, "highest_NQR_line_MHz": 2.4}, "Ti2": {"Vzz_1e21_V_per_m2": -2.23, "asymmetry": 0.14, "Vzz_axis": "at 57° to its shortest bond (to S)", "isotope": "49Ti", "quadrupole_coupling_size_MHz": 13.3, "highest_NQR_line_MHz": 2.85}, "S1": {"Vzz_1e21_V_per_m2": 1.69, "asymmetry": 0.05, "isotope": "33S", "quadrupole_coupling_size_MHz": 2.83, "highest_NQR_line_MHz": 1.42}, "S2": {"Vzz_1e21_V_per_m2": -1.49, "asymmetry": 0.27, "isotope": "33S", "quadrupole_coupling_size_MHz": 2.51, "highest_NQR_line_MHz": 1.27}, "S3": {"Vzz_1e21_V_per_m2": -1.15, "asymmetry": 0.82, "isotope": "33S", "quadrupole_coupling_size_MHz": 1.93, "highest_NQR_line_MHz": 1.07}, "S4": {"Vzz_1e21_V_per_m2": 1.68, "asymmetry": 0.14, "isotope": "33S", "quadrupole_coupling_size_MHz": 2.82, "highest_NQR_line_MHz": 1.42}}}, "ground_state": {"method": "r²SCAN", "program": "dft", "energy_above_hull_meV_per_atom": 1, "magnetic_order": "none"}, "notes_on_the_results": {"notes": ["At Mg, S1, S2, S3 and S4, a coarser mesh of k-points may change the gradient by up to a quarter, or by 0.04 × 10²¹ V/m² where it is small.", "Where the asymmetry is near 1, Vzz's sign and axis say little.", "The remaining notes are on the crystal's structure and ground state.", "The ground state's Fermi level lies about 0.4 eV above a gap of about 0.4 eV, with 2 electrons between them for every 19 atoms."]}, "run_times": {"this_property": ["r²SCAN single point with electric field gradients, 2 runs (19 atoms): 15 s (288 k-points) and 29 s (540 k-points) on 16 vCPUs (AMD EPYC)."]}}